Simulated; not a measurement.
{"formula": "KH2C10O8S4", "space_group": "P-1", "property": "orbital make-up of the electronic states", "method": {"name": "r²SCAN, with Löwdin's projections of the states", "program": "our DFT code", "known_error": "In our tests on 61 crystals, our DFT code and VASP agreed within 0.05 eV on a centre and 1 point on a share nine times in ten, but another choice of orbitals often changes a share by 10 to 60% of itself, and typically moves a centre by 0.1 eV, or by 0.3 for an early metal's d and 0.7 for a metal's p."}, "notes": ["Our DFT code projects the states on free atoms' orbitals, made orthogonal by Löwdin's method, and our own script averages over energy, so counts and shares are approximate.", "A shell's centre is the mean energy of the middle 80% of its filled states, over all its element's atoms, and its marks are the means around their 10% and 90% points. Its count includes its share of the bonds, so a formally empty shell has one too.", "Energies are from the Fermi level, and states are counted down to −12 eV, or −17 for K 3p. A shell may have gaps between its marks, so its centre is a mean and needn't be a level. Weight in a distant band can pull a mark far out, and the centre too.", "Densities of states are of both spins, and are converged to about 5%, except beside narrow peaks and in dips. Those at the Fermi level are averaged over about 0.1 eV, so beside a steep edge they take in its tail.", "The empty d shell of K isn't projected on, though those of Ca, Sr and Ba are. So the other atoms' figures take in part of that weight, and can read up to about a fifth higher than they would beside one of those three.", "The rest of the states lies in shells that aren't named, such as most elements' outer s, or in no orbital, as between the atoms. Most metals' empty p shells aren't projected on, so their neighbours' counts and shares take in part of that weight."], "caution": "Some of these results are doubtful; see the notes after them.", "values": {"filled_shells": {"K 3p": {"electrons_per_atom": 6.0, "centre_eV": -12.54, "lower_mark_eV": -12.7, "upper_mark_eV": -12.3}, "H 1s": {"electrons_per_atom": 0.4, "centre_eV": -10.15, "lower_mark_eV": -11.1, "upper_mark_eV": -5.1}, "C 2p": {"electrons_per_atom": 2.1, "centre_eV": -6.52, "lower_mark_eV": -10.2, "upper_mark_eV": -2.7}, "O 2p": {"electrons_per_atom": 4.6, "centre_eV": -4.54, "lower_mark_eV": -8.8, "upper_mark_eV": -2.1}, "S 3p": {"electrons_per_atom": 3.5, "centre_eV": -5.03, "lower_mark_eV": -8.4, "upper_mark_eV": -2.2}}, "states_at_the_fermi_level_per_eV_per_atom": 0.099, "mean_states_per_eV_per_atom_in_ranges_from_the_fermi_level": {"−1.5 to 0 eV": 0.027, "−0.3 to 0 eV": 0.13, "0 to 0.3 eV": 0.13, "0 to 1.5 eV": 0.048}, "shares_at_the_fermi_level_percent": {"S 3p": 61, "C 2p": 34, "O 2p": 3, "the rest": 2}, "states_at_the_fermi_level_per_eV_per_atom_of_its_element": {"H 1s": 0.0, "C 2p": 0.084, "O 2p": 0.01, "S 3p": 0.38}}, "structure": {"cell": {"a": 5.267, "b": 5.859, "c": 11.259, "alpha": 88.12, "beta": 85.55, "gamma": 85.18}, "sites": [["K", "1a", 0, 0, 0], ["H", "2i", 0.2473, 0.4639, 0.8662], ["C", "2i", 0.0921, 0.5089, 0.4526], ["C", "2i", 0.3287, 0.2187, 0.7301], ["C", "2i", 0.3858, 0.4388, 0.2646], ["C", "2i", 0.4595, 0.6326, 0.3109], ["C", "2i", 0.5167, 0.6861, 0.846], ["O", "2i", 0.1851, 0.2794, 0.8225], ["O", "2i", 0.311, 0.6234, 0.9036], ["O", "2i", 0.3085, 0.0514, 0.6693], ["O", "2i", 0.3632, 0.1574, 0.1246], ["S", "2i", 0.1351, 0.3118, 0.3409], ["S", "2i", 0.2911, 0.7296, 0.4396]], "relaxed_in": "r²SCAN", "starting_structure": "a measured one from the Crystallography Open Database"}, "ground_state": {"method": "r²SCAN", "program": "our DFT code", "energy_above_hull_meV_per_atom": 212, "magnetic_order": "none"}, "notes_on_the_results": {"notes": ["What a shell has below the lowest energy that is counted, as in the 2s bands of N, O and F, is left out, so its count can be short. That limit may run through a band here, so the marks and centres of H 1s and C 2p may depend on it.", "Within 1.5 eV of the Fermi level the density of states, per eV and atom and averaged over about 0.1 eV, is highest (0.20) at the upper end of that range. Unaveraged, it is under 0.002, as in a gap or a very light band, from about −1.73 to −0.28 eV.", "The remaining notes are on the crystal's structure and ground state.", "The ground state's Fermi level lies about 0.3 eV above a gap of about 1.5 eV, with 1 electron between them for every 25 atoms, and about 0.3 eV below a gap of about 1.1 eV, with 1 hole between them for every 25 atoms."]}, "run_times": {"this_property": ["Our DFT code, r²SCAN single point with density of states (25 atoms, 168 k-points, 858-point k-mesh for the density of states): 76 s on 16 vCPUs (AMD EPYC)."]}}